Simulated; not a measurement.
{"formula": "Y2SiO5", "space_group": "P2_1/c", "property": "point defect", "of": {"defect": "As on Si's site"}, "method": {"name": "r²SCAN supercell at one k-point, searched from several starting structures in PBEsol, corrected for its size, and set against HSE06's band edges", "program": "VASP 6.6.1, with our DFT code for the band edges and the permittivity, and pydefect 0.10.1 for the correction", "known_error": "Twenty donors' levels were 0.15 eV from measured ones on average, but the seven deeper than 0.1 eV were 0.4 off and the worst 1.4; formation energies were 0.5 eV off for Schottky and Frenkel pairs, nearly all in halides, and a like calculation of neutral oxygen vacancies was 0.8 eV off."}, "notes": ["Charges from +1 to −3 were calculated, in a supercell of 64 atoms whose images lie 9.6 Å apart. There, at one mean-value k-point, away from Γ, VASP relaxed 18 defect structures with PBEsol, and then, with r²SCAN, the best at each charge that the defect held. A relaxation stops, often at its first step in the second functional, once it is predicted to gain under 4 meV more in the first or 8 meV in the second, and that gain is counted. One that runs out of steps may have up to 50 meV left. The size correction (after Kumagai and Oba) uses a static permittivity of 12.0 to 13.8 by axis.", "Only the nearest neighbours are listed, so longer bonds may be left out.", "The remaining notes are on the crystal's structure and ground state.", "The gap in r²SCAN is typically 20 to 30% too narrow, by our tests."], "caution": "Some of these results are doubtful; see the notes after them.", "structure": {"cell": {"a": 9.051, "b": 6.872, "c": 6.689, "beta": 106.13}, "sites": [["Y", "4e", 0.0268, 0.1253, 0.2325], ["Y", "4e", 0.3763, 0.1394, 0.0621], ["Si", "4e", 0.2995, 0.5884, 0.0277], ["O", "4e", 0.1153, 0.6352, 0.9922], ["O", "4e", 0.1139, 0.119, 0.94], ["O", "4e", 0.292, 0.0713, 0.3404], ["O", "4e", 0.3747, 0.0487, 0.728], ["O", "4e", 0.3961, 0.7188, 0.5216]], "relaxed_in": "r²SCAN", "starting_structure": "a calculated one from the Open Quantum Materials Database"}, "values": {"stable_charges": null, "transition_levels": null, "formation_energy_with_fermi_level_at_valence_band_top_eV": null, "formation_energy_with_fermi_level_in_mid_gap_eV": null}, "ground_state": {"method": "r²SCAN", "program": "our DFT code", "energy_above_hull_meV_per_atom": 12, "magnetic_order": "none"}, "notes_on_the_results": {"notes": ["The band edges are HSE06's, by our DFT code, 6.5 eV apart. Aligned by the mean electrostatic potential, HSE06's valence-band top lies 0.80 eV below r²SCAN's, and its conduction-band bottom 0.31 eV above r²SCAN's, whose gap is 5.41 eV with the supercell's settings. Unless it is said below, a deep level stays put while those edges move, so its depth changes by that edge's shift.", "The defect's levels aren't settled, since at a charge of −2 and −3 the whole cell rearranged. Started from the same rearrangement, the perfect supercell gains nothing that matters in PBEsol, so the rearrangement is the defect's own, and reaches too far for this cell.", "The study goes on without counting those runs of the defect, so none of the numbers below is settled. As the Fermi level rises through the gap, the defect's charge goes from +1 to −1, then −3. (+1/−1) lies 3.83 eV above the valence-band top and 2.69 eV below the conduction-band bottom. It takes more than one electron at once (negative U), and there the charge 0 lies 0.43 eV higher. (−1/−3) lies 5.48 eV above the valence-band top and 1.04 eV below the conduction-band bottom. It takes more than one electron at once (negative U), and there the charge −2 lies 0.17 eV higher. A missing state could only deepen the donor level.", "At a charge of +1, it has 4 O at 1.65 to 1.71 Å, where Si had 4 O at 1.59 to 1.65 Å. At a charge of −1, it has 4 O at 1.79 to 2.07 Å, where Si had 4 O at 1.59 to 1.65 Å, and lies 0.5 Å off the site, and 2 O atoms have moved 1.0 Å away from the defect's site. At a charge of −3, it has 2 O at 1.88 to 1.94 Å, where Si had 4 O at 1.59 to 1.65 Å (of which 2 O are now 2.48 to 2.77 Å away), and lies 0.6 Å off the site, and 2 O atoms have moved 1.1 to 1.4 Å off their sites.", "Formation energy, not settled: 0.73 eV with the Fermi level in mid-gap (−2.53 eV at the valence-band top and −3.46 eV at the conduction-band bottom), under the conditions of growth that favour the defect most, with chemical potentials, counted from the elements at 0 K, of 0.00 eV for As and −4.96 eV for Si, in equilibrium with elemental As, solid Y₂O₃ from the Materials Project and solid YAsO₄ from the Materials Project. Where the energy is below zero, the defect would form until it had moved the Fermi level.", "At a charge of −1 the defect can capture a hole from the valence-band top, which frees 3.40 eV. Its luminescence isn't settled, since its levels aren't, so these numbers are only for information. The atoms then move, by 10.9 amu^½ Å in mass-weighted distance, and give 1.64 eV to phonons, so the emission peaks at 1.76 eV. Of that relaxation, 0.42 eV is the correction for the cell's size, mostly for the ions' polarisation beyond it. The motion and its forces are only those within the cell. By the forces that set off that motion, the phonons' mean energy is 49 meV, and so the Huang–Rhys factor is 33. That makes the band 0.67 eV wide at half its height in the cold, and 0.78 eV at 300 K. The two states' parabolas cross 0.47 eV up, which is the classical barrier to capture without light. Any error in HSE06's gap passes into these energies. This capture is at the level (0/−1), 3.40 eV above the valence-band top and 3.12 eV below the conduction-band bottom. That isn't among the levels above, since the state at a charge of 0 misses being stable by 0.43 eV where it comes nearest. In that state, with one unpaired electron and 87% of the atoms' spin on one As and three O, it has 4 O at 1.72 to 1.87 Å, where Si had 4 O at 1.59 to 1.65 Å, and lies 0.3 Å off the site.", "At a charge of −2 and −3 at least one starting structure didn't settle, or rearranged the whole cell, and is left out.", "These further numbers aren't settled. States at a charge of −2 and −3 aren't counted, since the whole cell rearranged. If they are counted, then by r²SCAN's own states, at +1, 0, −1, −2 and −3, (−1/−3) lies 1.47 eV below the conduction-band bottom, and the uncounted state at a charge of −2 misses being stable by 0.13 eV.", "The remaining notes are on the crystal's structure and ground state.", "The crystal lies 12 meV per atom above another structure of this formula, a measured one (COD 1542007) in space group C2/c."]}, "run_times": {"this_property": ["Our DFT code, r²SCAN single point (32 atoms, 24 k-points): 12 s on 4 vCPUs (AMD EPYC).", "Our DFT code, HSE06 single point with band energies (32 atoms, 18 k-points, bands at 2 k-points): 91 s on 16 vCPUs (AMD EPYC).", "Our DFT code, r²SCAN single point with band energies (32 atoms, 54 k-points, bands at 4 k-points): 13 s on 16 vCPUs (AMD EPYC).", "Our DFT code, r²SCAN DFPT Γ-point phonons, permittivity and Born charges with their ground state (32 atoms, 24 k-points, further k-points of its own for the field's response): 72 s on 16 vCPUs (AMD EPYC).", "pydefect, finite-size charge corrections, 22 runs: 2 to 3 s each on 4 vCPUs (AMD EPYC), summing to 55 s.", "Its runs, timed or not, include those on the perfect crystal, and any on an element, but not those behind its hull of competing phases."]}}